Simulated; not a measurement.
{"formula": "Zn2MnSbO6", "space_group": "P1", "property": "piezoelectric response", "method": {"name": "r²SCAN+U (U = 1.7 eV on Mn), from the Berry phases and stresses of strained cells, the Born charges and the vibrations at Γ, at 0 K, with those charges from Berry phases, and with the electronic permittivity in HSE06, in its magnetic order", "program": "dft", "known_error": "In our tests of r²SCAN on three crystals like wurtzite, d₃₃ was 2 to 20% from the measured one, and a soft crystal's coefficients, or those whose electrons' and atoms' parts largely cancel, can be much further off; none of those tests was on a magnet."}, "notes": ["The coefficients are the independent ones of one domain, in Voigt's notation, with x along a and y in the plane of a and b. e is for a held strain, and d for a free crystal. Both change sign in the inverted crystal.", "The values leave out spin–orbit coupling.", "The remaining notes are on the crystal's structure and ground state.", "In our tests on oxides, the gap in r²SCAN with a U missed measured ones by 0.5 eV on average, and was about as often too wide as too narrow.", "r²SCAN+U can choose the wrong magnetic order, or give one to a crystal that really has none."], "caution": "Some of these results are doubtful; see the notes after them.", "structure": {"cell": {"a": 5.074, "b": 5.203, "c": 5.343, "alpha": 63.14, "beta": 89.91, "gamma": 62.11}, "sites": [["Zn", "1a", 0, 0, 0], ["Zn", "1a", 0.4829, 0.0186, 0.4925], ["Mn", "1a", 0.267, 0.4602, 0.8409], ["Sb", "1a", 0.7694, 0.4551, 0.3479], ["O", "1a", 0.046, 0.2935, 0.1195], ["O", "1a", 0.1568, 0.2933, 0.6281], ["O", "1a", 0.3894, 0.5625, 0.1153], ["O", "1a", 0.5261, 0.5789, 0.6158], ["O", "1a", 0.6765, 0.9191, 0.1515], ["O", "1a", 0.8644, 0.9902, 0.6202]], "relaxed_in": "r²SCAN+U (U = 1.7 eV on Mn)", "starting_structure": "a calculated one from the Alexandria database"}, "values": {"largest_longitudinal_e_C_per_m2": 0.69, "largest_longitudinal_d_pC_per_N": 4.8, "largest_shear_d_pC_per_N": 8.1, "size_of_hydrostatic_d_pC_per_N": 2.0, "largest_longitudinal_g_mV_m_per_N": 35.8, "largest_thickness_coupling_k2_percent": 1.6, "largest_shear_thickness_coupling_k2_percent": 2.9, "largest_clamped_film_e31f_C_per_m2": 0.88, "largest_harvesting_figure_GPa": 4.7, "e_C_per_m2": {"e11": 0.2, "e12": 0.11, "e13": 0.02, "e14": -0.01, "e15": 0.46, "e16": 0.16, "e21": -0.06, "e22": -0.33, "e23": -0.11, "e24": 0.35, "e25": 0.02, "e26": -0.01, "e31": 0.58, "e32": 0.32, "e33": -0.55, "e34": -0.31, "e35": 0.04, "e36": -0.05}, "d_pC_per_N": {"d11": 0.6, "d12": 0.1, "d13": 0.0, "d14": 0.3, "d15": 5.9, "d16": 1.5, "d21": 0.8, "d22": -2.0, "d23": -0.7, "d24": 6.3, "d25": 0.8, "d26": -0.2, "d31": 2.7, "d32": 1.4, "d33": -3.5, "d34": -4.3, "d35": -0.1, "d36": -1.1}}, "ground_state": {"method": "r²SCAN+U", "program": "dft", "energy_above_hull_meV_per_atom": 41, "magnetic_order": "antiferromagnetic"}, "notes_on_the_results": {"notes": ["Those differ slightly, which adds to the error of any difference between the runs, and can by itself fail a check.", "Perturbation theory here doesn't take r²SCAN with spin, so the electronic permittivity, on which k² and g rest in part, is HSE06's. The field's k-mesh was a little too coarse. So HSE06's response is corrected by half of the change that PBEsol+U shows from that mesh to a converged one, since HSE06's electronic permittivity changed by about that share in our tests. Uncorrected, the mean electronic permittivity is 4.44. In our tests HSE06's electronic permittivity was 5% below the measured one in MnO, and 7 to 25% below PBEsol+U's in four oxides.", "Elastic constants, with the atoms free and no field: C₁₁ = 328, C₁₂ = 159, C₁₃ = 131, C₂₂ = 278, C₂₃ = 107, C₃₃ = 264, C₄₄ = 65.3, C₅₅ = 78.4 and C₆₆ = 92.9 GPa, among others.", "The longitudinal e is largest in size along (x, y, z) = (0.12, −0.86, 0.49), at +0.69 C/m². Of that, +0.01 comes from the electrons with the atoms held, and +0.68 from the atoms' shifts, to which the vibration at 218 cm⁻¹ (51% O, 26% Mn and 16% Zn, by kinetic energy) gives +0.36.", "A plate's most nearly longitudinal thickness vibration has a coupling k² of up to 1.6%, with the plate's normal along (x, y, z) = (0.08, −0.84, 0.53). Along it, the static permittivity with the cell held is 15.3, and the stiffness against stretching is 212 GPa. A shear thickness vibration's k² is up to 2.9%, with the normal along (x, y, z) = (0.55, 0.83, −0.09). Its motion is along (x, y, z) = (0.29, −0.24, 0.93), with an e of 0.44 C/m² in size and a stiffness at zero field of 58.5 GPa. The static permittivity along that normal is 12.2.", "In a film that its substrate holds in the plane, the transverse coefficient e₃₁,f, which is the charge on its faces for a stretch in the plane, is up to 0.88 C/m² in size, with the film's normal along (x, y, z) = (0.00, 0.11, 0.99). With that normal, e₃₁,f is +0.88 C/m² for a stretch along (x, y, z) = (0.99, −0.15, 0.02), against +0.59 for one across that. Of the +0.88, +0.03 comes from the electrons with the atoms held, and +0.85 from the atoms' shifts, to which the vibration at 134 cm⁻¹ (62% Zn and 25% O, by kinetic energy) gives +0.89. The harvesting figure e₃₁,f²/ε is up to 4.7 GPa, with the normal along (x, y, z) = (−0.12, −0.83, 0.54), where e₃₁,f is 0.80 C/m² in size and the film's relative permittivity is 15.4.", "In size, the largest longitudinal d is 4.8 pC/N, along (x, y, z) = (0.00, −0.86, 0.51). The largest voltage coefficient g of a plate with electrodes on its faces, which is d over the free crystal's permittivity, both along its normal, is 35.8 mV m/N, along (x, y, z) = (−0.06, −0.90, 0.43). The largest shear coefficient of any cut is 8.1 pC/N in size, with the field along (x, y, z) = (0.07, −0.39, 0.92), and the shear in a plane that contains the field. The hydrostatic coefficient, which is the polarisation that an equal pressure on all sides gives, is 2.0 pC/N in size.", "For comparison, the crystal was relaxed again and calculated wholly in PBEsol, with a U of 3.9 eV on Mn. Its volume there is 0.3% larger. Its gap on the k-mesh is then 1.37 eV. That gives a largest longitudinal e of 0.72 C/m² and d of 5.7 pC/N. That relaxation, and any run in PBEsol with phonons or Berry phases, count in this record's times, but not in its values."]}, "run_times": {"this_property": ["r²SCAN+U finite-difference Γ-point phonons with their ground state (20 atoms, 72 k-points, spin-polarised): 8.3 min on 16 vCPUs (AMD EPYC).", "r²SCAN+U single point with Berry-phase polarisation, 74 runs (20 atoms, spin-polarised): from 22 s to 1.9 min (both of those: 144 k-points) on 16 vCPUs, summing to 56 min.", "HSE06 single point (20 atoms, 24 k-points, spin-polarised): 4.6 min on 16 vCPUs (Intel Xeon).", "HSE06 DFPT permittivity and Born charges with their ground state (20 atoms, 24 k-points, spin-polarised): 17 min on 32 vCPUs (Intel Xeon).", "PBEsol+U single point, 6 runs (20 atoms, spin-polarised): from 7 s (24 k-points, light settings) to 23 s (48 k-points) on 4 vCPUs, summing to 92 s.", "PBEsol+U single point, 2 runs (20 atoms, 192 k-points, spin-polarised): 28 to 33 s each on 16 vCPUs.", "PBEsol+U search for the lowest filling of the orbitals, 3 runs (20 atoms, 12 k-points, spin-polarised, light settings): 4 to 9 s each on 4 vCPUs (AMD EPYC), summing to 21 s.", "PBEsol+U single point with band energies, 6 runs (20 atoms, 192 k-points, spin-polarised): from 25 s (bands at 15 k-points) to 60 s (bands at 153 k-points) on 16 vCPUs, summing to 4.0 min.", "PBEsol+U DFPT permittivity and Born charges with their ground state (20 atoms, 24 k-points, spin-polarised): 72 s on 16 vCPUs (AMD EPYC).", "PBEsol+U DFPT permittivity and Born charges with their ground state (20 atoms, 108 k-points, further k-points of its own for the field's response, spin-polarised): 1.9 min on 16 vCPUs (Intel Xeon).", "PBEsol+U relaxation (20 atoms, 48 k-points, spin-polarised, 5 steps): 16 s on 16 vCPUs (AMD EPYC).", "PBEsol+U DFPT Γ-point phonons, permittivity and Born charges with their ground state (20 atoms, 108 k-points, further k-points of its own for the field's response, spin-polarised): 5.5 min on 16 vCPUs (Intel Xeon).", "PBEsol+U single point with Berry-phase polarisation, 13 runs (20 atoms, 210 k-points, spin-polarised): 17 to 63 s each on 16 vCPUs, summing to 7.6 min.", "Together these used 33 vCPU-hours."]}}